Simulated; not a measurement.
{"property": "core-level binding energies and their shifts (XPS)", "surface": "amorphous InGaZnO₄ with 6.9 OH per nm²", "species": "What this step leaves on the surface.", "step": "First ligand exchange, on amorphous InGaZnO₄ with 6.9 OH per nm²: Ta(NtBu)(NEt₂)₃ binds at O–H and loses NEt₂ as HNEt₂", "equation": "O–H* + Ta(NtBu)(NEt₂)₃ → O–Ta(NtBu)(NEt₂)₂* + HNEt₂", "notation": "A star marks what is bound to the surface. NtBu is tert-butylimido and NEt₂ is diethylamido.", "molecules": ["Ta(NtBu)(NEt₂)₃, (tert-butylimido)tris(diethylamido)tantalum (TBTDET)", "HNEt₂, diethylamine"], "structure_from": "r²SCAN+rVV10 in our DFT code relaxed it, after a search with a learned potential. In that functional the step's energy is -2.63 eV, where a negative one is downhill. That doesn't show that the step occurs, and the product may have lower forms.", "series": ["Core levels after a step on several surfaces: Ta(NtBu)(NEt₂)₃ binds at X–H and loses NEt₂ as HNEt₂, changing the surface", "Core levels after a step on amorphous InGaZnO₄ with 6.9 OH per nm²: Ta(NtBu)(NEt₂)₃ loses one NEt₂ after another, the first as it arrives from the gas, changing the number of ligands already lost"], "slab": "The slab was cut from a glass that the learned potential PET-MAD-S 1.6 quenched from the melt, and that r²SCAN+rVV10 relaxed to zero stress. Its lower part is held, and carries three split water molecules. That potential placed the water, and annealed the slab, and r²SCAN+rVV10 then chose among several forms. Here its cell has 55 O, 12 Zn, 12 In, 12 Ga, 42 H, Ta, 12 C and 3 N in all, on 1.16 nm², which makes 0.86 of the added species per nm². This is one patch of 1.2 nm² of one glass, whose sites differ from each other and from other patches'. The clean face is metastable, as a rearranged form of a slab of 105 atoms lies about 0.4 eV lower in r²SCAN+rVV10.", "definition": "A binding energy is the energy that takes one electron out of that atom's core shell, with the other electrons relaxed and the nuclei held, as in the main line of an X-ray photoelectron spectrum (XPS). It counts from the clean face's vacuum level, with the substrate's own lines held where they are on the clean face, as spectra are aligned in practice. A measured spectrum counts from the sample's Fermi level, and so lies several eV lower, so it's the distances between the lines here, the substrate's included, that compare with one. A shift is this line less the other, so that a positive one is a higher binding energy. Its initial-state part is the change in the depth of the shell's Kohn–Sham level without a hole, and its final-state part is the rest, which is negative where the hole is better screened. Satellites, multiplets and vibrations are left out.", "method": "Plane-wave PAW DFT in VASP 6.6.1, in r²SCAN, HSE06 and PBEsol, all on that one structure, with a cutoff of 450 eV, real-space projectors, Gaussian smearing of 0.05 eV, the Γ point, and the Coulomb kernel cut off across the vacuum. The PAW files are O, Zn, In_d, Ga_d, H, Ta_pv, C and N_GW. Each energy is the difference of two self-consistent total energies, with and without the hole (ΔSCF). The hole is spherical and has no spin, and the rest of the core is frozen. The runs have no spin. The electron leaves the slab. Our own classical correction turns the thin slab, with a hole in every cell, into a thick solid with one hole. It treats the hole as a charge in a layered dielectric (after Komsa and Pasquarello, Phys. Rev. Lett. 110, 095505, 2013), whose permittivity is the slab's own answer to a field in r²SCAN. With a hole the bands' fillings are held, with few or no empty bands, so VASP's warnings of too few bands and of their order are expected. The energy is minimised until a step gains under 3 meV, or for at most 16 steps (twice, if those still gain over 30), in PBEsol from the ground state's orbitals, and then in each other functional from the last one's. That aims at the state which grows out of the ground state, though where the hole pulls an empty level down, electrons can drift into it. Charges are Bader's, from critic2, and count the hole's own. They're only a rough guide to a shift, since a hole makes its atom's basin swell, and the border between two atoms of one element moves easily. So a species' gain of Bader electrons overstates what the hole draws from the slab, most of all where its atom is bonded to the surface. A bond here is a distance within about 0.4 Å of the sum of two covalent radii.", "scale": "The calculation gives only differences, so each functional is made to match one measured line of each element, which no shift depends on: Ta 4f7/2 at 21.6 eV from the Fermi level in tantalum (as given by the X-Ray Data Booklet), with HSE06 made to match r²SCAN on TaCl5 gas instead; N 1s at 405.52 eV in NH3 gas (as given by Jana and Herbert, 2023); C 1s at 290.84 eV in CH4 gas (as given by Wang and Chong, 2025); O 1s at 539.9 eV in H2O gas (as given by Ozaki et al., 2016); Ga 2p3/2 at 1116.4 eV from the Fermi level in gallium (as given by the X-Ray Data Booklet), with HSE06 made to match r²SCAN on GaMe3 gas instead; In 3d5/2 at 443.9 eV from the Fermi level in indium (as given by the X-Ray Data Booklet), with HSE06 made to match r²SCAN on InMe3 gas instead; Zn 2p3/2 at 1021.8 eV from the Fermi level in zinc (as given by the X-Ray Data Booklet), with HSE06 made to match r²SCAN on ZnMe2 gas instead. ", "known_errors": "Our lab check was on OH, water and small molecules on oxides, half of them on TiO₂. r²SCAN missed 14 measured shifts between two lines of one element in one sample by 0.30 eV on average, or 11% of their mean size (HSE06 by 0.31 eV and PBEsol by 0.29 eV), and by 1.1 at most, and had the right sign in 14 of the 14 of 0.2 eV or more. It missed 4 distances between lines of unlike elements by 0.34 eV on average, or 0.16% (HSE06 by 0.26 eV and PBEsol by 0.53 eV), and by 0.5 at most. That met our own marks. It had no case like this one, with such a species on this sort of substrate, so these values' errors may be larger. A transition metal's own line in a compound is less sure: r²SCAN missed 6 measured shifts of Ti, Cr, Fe and Co between gases by 0.45 eV on average, or 18% (HSE06 by 0.30 eV). The scale of Ta, Ga, In and Zn is set in a metallic crystal, and carries over to other materials less well. On such scales r²SCAN's binding energies of gases were off from measurements by -0.1 to +0.1 eV for Sn, -1.2 to -0.3 eV for Ti, -1.1 to -0.3 eV for Cr, +0.3 to +0.4 eV for Fe and +0.2 to +0.9 eV for Co (at most 0.3%), and no other element was tested. A distance between such a line and another element's has that error too, and shifts between like compounds should be surer. On the molecules by which we chose the PAW files, r²SCAN's shifts differed on average from those of all-electron PySCF, whose whole core relaxes, by 0.19 eV for Ta (6%; 3 molecules; 0.07 eV in the final-state part alone), 0.04 eV for N (1%; 8 molecules; 0.02 eV in the final-state part alone), 0.05 eV for C (1%; 10 molecules; 0.03 eV in the final-state part alone), 0.03 eV for O (2%; 8 molecules; 0.05 eV in the final-state part alone), 0.04 eV for Ga (2%; 4 molecules; 0.29 eV in the final-state part alone), 0.04 eV for In (2%; 3 molecules; 0.08 eV in the final-state part alone) and 0.14 eV for Zn (6%; 3 molecules; 0.29 eV in the final-state part alone). In tests on a few insulators and semiconductors, a line moved by 0.03 eV on average and 0.16 at most with the holes twice as far apart, at the same coverage (21 holes, in PBEsol); by 0.03 eV on average and 0.10 at most with a thicker slab (9 holes, in PBEsol); by 0.01 eV on average and 0.08 at most with a finer k-mesh (15 holes, in PBEsol); by 0.03 eV on average and 0.13 at most with a cutoff of 600 eV and exact projectors (9 holes, in r²SCAN). Between our thin slabs of one compound, the distance of the substrate's own lines from each other varies by up to about 0.4 eV (0.7 in SrTiO₃). No shift of a surface species from a free molecule was checked against measurements, and such a one also has the error of the face's vacuum level. The lines are for this coverage, and include the field of the species in the other cells. In three PBEsol tests outside metals, a quarter of the coverage moved a line by 0.14 to 0.37 eV, or 14 to 27% of the species' change to the vacuum level. A line also depends on its structure: bonds 0.02 Å shorter moved one molecule's Hf 4f by 0.22 eV.", "substrate": {"about": "Its own lines are of a hole on one atom near the clean slab's middle, which is only 5 Å under its outermost atoms, moved by their initial-state shifts to the mean of that element's atoms there.", "binding_energy_eV": {"In 3d5/2": {"r²SCAN": 448.97, "HSE06": 449.05, "PBEsol": 448.82}, "Ga 2p3/2": {"r²SCAN": 1121.72, "HSE06": 1121.84, "PBEsol": 1121.49}, "Zn 2p3/2": {"r²SCAN": 1025.85, "HSE06": 1025.97, "PBEsol": 1025.75}, "O 1s": {"r²SCAN": 534.55, "HSE06": 534.54, "PBEsol": 534.64}}, "standard_deviation_of_those_atoms'_levels_in_r²SCAN_eV": {"In": 0.35, "Ga": 0.36, "Zn": 0.21, "O": 0.43}, "electronic_permittivity_in_the_slab's_middle_in_r²SCAN": 4.0, "change_of_the_vacuum_level_from_the_clean_face's_in_r²SCAN_eV": -0.14}, "lines": [{"line": "Ta 4f7/2", "atom": "Ta1", "which_is": "Ta in C12H29N3Ta, bonded to 3 N, and to 2 O of the surface", "atoms_like_it_with_itself": 1, "bond_lengths_ang": {"N": [1.77, 2.0, 2.28], "surface O": [2.02, 2.08]}, "height_over_the_clean_face's_outermost_heavy_atom_ang": 1.0, "binding_energy_eV": {"r²SCAN": 28.96, "HSE06": 28.9, "PBEsol": 28.5}, "shifts": [{"from": "free Ta(NtBu)(NEt2)3's Ta bonded to 4 N", "eV": {"r²SCAN": 0.13, "HSE06": 0.18, "PBEsol": 0.05}, "initial-state_part_in_r²SCAN_eV": 0.89, "final-state_part_in_r²SCAN_eV": -0.76}], "in_r²SCAN": {"bader_charge_without_and_with_the_hole_e": [2.52, 2.33], "species'_gain_of_bader_electrons_with_the_hole": 0.35, "correction_for_the_hole's_images_already_included_eV": 3.15}}, {"line": "N 1s", "atom": "N2", "which_is": "N in C12H29N3Ta, bonded to 2 C and Ta, and to Ga of the surface", "atoms_like_it_with_itself": 1, "bond_lengths_ang": {"C": [1.49, 1.5], "Ta": [2.28], "surface Ga": [1.98]}, "height_over_the_clean_face's_outermost_heavy_atom_ang": 0.9, "binding_energy_eV": {"r²SCAN": 403.27, "HSE06": 403.43, "PBEsol": 403.39}, "shifts": [{"from": "free Ta(NtBu)(NEt2)3's N bonded to 2 C and Ta", "eV": {"r²SCAN": 0.46, "HSE06": 0.57, "PBEsol": 0.41}, "initial-state_part_in_r²SCAN_eV": 1.32, "final-state_part_in_r²SCAN_eV": -0.86}], "in_r²SCAN": {"bader_charge_without_and_with_the_hole_e": [-1.26, -1.19], "species'_gain_of_bader_electrons_with_the_hole": 0.27, "correction_for_the_hole's_images_already_included_eV": 3.1}}, {"line": "C 1s", "atom": "C3", "which_is": "C in C12H29N3Ta, bonded to 2 H, N and C", "atoms_like_it_with_itself": 4, "bond_lengths_ang": {"H": [1.09, 1.09], "N": [1.49], "C": [1.52]}, "height_over_the_clean_face's_outermost_heavy_atom_ang": 1.5, "binding_energy_eV": {"r²SCAN": 290.25, "HSE06": 290.33, "PBEsol": 290.2}, "shifts": [{"from": "free Ta(NtBu)(NEt2)3's C bonded to 2 H, N and C (the mean of 6 such atoms, at 290.82 eV in r²SCAN, which lie from 290.63 to 291.03)", "eV": {"r²SCAN": -0.57, "HSE06": -0.53, "PBEsol": -0.64}, "initial-state_part_in_r²SCAN_eV": 0.28, "final-state_part_in_r²SCAN_eV": -0.85}], "in_r²SCAN": {"bader_charge_without_and_with_the_hole_e": [0.33, -0.76], "species'_gain_of_bader_electrons_with_the_hole": 0.16, "range_of_the_like_atoms'_initial-state_shifts_from_this_one_eV": [-0.31, 0.06], "correction_for_the_hole's_images_already_included_eV": 3.14}}, {"line": "N 1s", "atom": "N4", "which_is": "N in C12H29N3Ta, bonded to 2 C and Ta", "atoms_like_it_with_itself": 1, "bond_lengths_ang": {"C": [1.46, 1.46], "Ta": [2.0]}, "height_over_the_clean_face's_outermost_heavy_atom_ang": 1.8, "binding_energy_eV": {"r²SCAN": 402.23, "HSE06": 402.29, "PBEsol": 402.39}, "shifts": [{"from": "free Ta(NtBu)(NEt2)3's N bonded to 2 C and Ta", "eV": {"r²SCAN": -0.59, "HSE06": -0.57, "PBEsol": -0.6}, "initial-state_part_in_r²SCAN_eV": 0.26, "final-state_part_in_r²SCAN_eV": -0.85}], "in_r²SCAN": {"bader_charge_without_and_with_the_hole_e": [-1.24, -1.19], "species'_gain_of_bader_electrons_with_the_hole": 0.2, "correction_for_the_hole's_images_already_included_eV": 3.16}}, {"line": "N 1s", "atom": "N5", "which_is": "N in C12H29N3Ta, bonded to C and Ta", "atoms_like_it_with_itself": 1, "bond_lengths_ang": {"C": [1.44], "Ta": [1.77]}, "height_over_the_clean_face's_outermost_heavy_atom_ang": 2.2, "binding_energy_eV": {"r²SCAN": 401.05, "HSE06": 401.14, "PBEsol": 401.23}, "shifts": [{"from": "free Ta(NtBu)(NEt2)3's N bonded to C and Ta", "eV": {"r²SCAN": -0.51, "HSE06": -0.47, "PBEsol": -0.56}, "initial-state_part_in_r²SCAN_eV": 0.26}], "in_r²SCAN": {"bader_charge_without_and_with_the_hole_e": [-1.24, -1.12], "species'_gain_of_bader_electrons_with_the_hole": 0.24, "correction_for_the_hole's_images_already_included_eV": 3.16}}, {"line": "C 1s", "atom": "C6", "which_is": "C in C12H29N3Ta, bonded to N and 3 C", "atoms_like_it_with_itself": 1, "bond_lengths_ang": {"N": [1.44], "C": [1.53, 1.53, 1.54]}, "height_over_the_clean_face's_outermost_heavy_atom_ang": 2.8, "binding_energy_eV": {"r²SCAN": 290.31, "HSE06": 290.41, "PBEsol": 290.38}, "shifts": [{"from": "free Ta(NtBu)(NEt2)3's C bonded to N and 3 C", "eV": {"r²SCAN": -0.5, "HSE06": -0.48, "PBEsol": -0.56}, "initial-state_part_in_r²SCAN_eV": 0.22, "final-state_part_in_r²SCAN_eV": -0.72}], "in_r²SCAN": {"bader_charge_without_and_with_the_hole_e": [0.48, -0.66], "species'_gain_of_bader_electrons_with_the_hole": 0.16, "correction_for_the_hole's_images_already_included_eV": 3.29}}, {"line": "C 1s", "atom": "C7", "which_is": "C in C12H29N3Ta, bonded to 3 H and C", "atoms_like_it_with_itself": 7, "bond_lengths_ang": {"H": [1.09, 1.09, 1.09], "C": [1.52]}, "height_over_the_clean_face's_outermost_heavy_atom_ang": 1.6, "binding_energy_eV": {"r²SCAN": 289.28, "HSE06": 289.33, "PBEsol": 289.23}, "shifts": [{"from": "free Ta(NtBu)(NEt2)3's C bonded to 3 H and C (the mean of 6 such atoms, at 290.05 eV in r²SCAN, which lie from 289.90 to 290.23)", "eV": {"HSE06": -0.74, "PBEsol": -0.83}, "initial-state_part_in_r²SCAN_eV": 0.06, "final-state_part_in_r²SCAN_eV": -0.83}], "in_r²SCAN": {"bader_charge_without_and_with_the_hole_e": [0.02, -1.09], "species'_gain_of_bader_electrons_with_the_hole": 0.12, "range_of_the_like_atoms'_initial-state_shifts_from_this_one_eV": [-0.14, 0.44], "correction_for_the_hole's_images_already_included_eV": 3.16}}, {"line": "O 1s", "atom": "O8", "which_is": "surface O bonded to Zn and Ga, and to Ta of the species", "atoms_like_it_with_itself": 1, "bond_lengths_ang": {"Zn": [1.88], "Ga": [1.93], "species Ta": [2.08]}, "height_over_the_clean_face's_outermost_heavy_atom_ang": -0.6, "binding_energy_eV": {"r²SCAN": 534.53, "HSE06": 534.53, "PBEsol": 534.68}, "shifts": [{"from": "the substrate's own line", "eV": {"r²SCAN": -0.01, "HSE06": -0.01, "PBEsol": 0.04}, "initial-state_part_in_r²SCAN_eV": -0.26, "final-state_part_in_r²SCAN_eV": 0.25}], "in_r²SCAN": {"bader_charge_without_and_with_the_hole_e": [-1.28, -0.79], "correction_for_the_hole's_images_already_included_eV": 2.99}}, {"line": "Ga 2p3/2", "atom": "Ga9", "which_is": "surface Ga bonded to 3 O, and to N of the species", "atoms_like_it_with_itself": 1, "bond_lengths_ang": {"O": [1.83, 1.85, 1.9], "species N": [1.98]}, "height_over_the_clean_face's_outermost_heavy_atom_ang": -1.0, "binding_energy_eV": {"r²SCAN": 1121.95, "HSE06": 1122.07, "PBEsol": 1121.71}, "shifts": [{"from": "the substrate's own line", "eV": {"r²SCAN": 0.23, "HSE06": 0.23, "PBEsol": 0.22}, "initial-state_part_in_r²SCAN_eV": 0.11, "final-state_part_in_r²SCAN_eV": 0.12}], "in_r²SCAN": {"bader_charge_without_and_with_the_hole_e": [1.83, 2.19], "correction_for_the_hole's_images_already_included_eV": 2.96}}, {"line": "O 1s", "atom": "O10", "which_is": "surface O bonded to Ga and In, and to Ta of the species", "atoms_like_it_with_itself": 1, "bond_lengths_ang": {"Ga": [1.96], "In": [2.08], "species Ta": [2.02]}, "height_over_the_clean_face's_outermost_heavy_atom_ang": -0.4, "binding_energy_eV": {"r²SCAN": 534.9, "HSE06": 534.91, "PBEsol": 534.98}, "shifts": [{"from": "the substrate's own line", "eV": {"r²SCAN": 0.35, "HSE06": 0.38, "PBEsol": 0.33}, "initial-state_part_in_r²SCAN_eV": 0.18, "final-state_part_in_r²SCAN_eV": 0.17}], "in_r²SCAN": {"bader_charge_without_and_with_the_hole_e": [-1.27, -0.78], "correction_for_the_hole's_images_already_included_eV": 2.99}}], "agreement_of_the_functionals": {"shifts_whose_sign_they_agree_on": 8, "shifts_whose_sign_they_disagree_on": 0, "other_shifts_within_0.1_eV_of_zero_in_one_or_more": 2, "their_mean_span": "0.08 eV, or 20% of the shifts' mean size"}, "clean_face's_top_atoms'_binding_energies_in_r²SCAN_eV": ["O bonded to H, Ga and In, 2.7 Å deep: 535.99", "O bonded to H, Ga and In, 0.3 Å deep: 537.20", "Ga bonded to 4 O, 2.0 Å deep: 1121.90", "Ga bonded to 4 O, 2.5 Å deep: 1122.23", "O bonded to H and Ga, 0.0 Å deep: 536.09", "O bonded to H and Ga, 0.4 Å deep: 536.46", "O bonded to H and 2 Zn, 1.8 Å deep: 536.45", "O bonded to H, In and Zn, 0.5 Å deep: 535.83", "Ga bonded to 5 O, 1.8 Å deep: 1122.26"], "structure": {"about": "In Å, with z along the outward normal. The atoms with lines are numbered, and the rest of the species and the slab's nearest atoms follow.", "cell_ang": [[10.829, 0.0, 0.0], [0.318, 10.751, 0.0], [0.0, 0.0, 27.0]], "atoms": ["Ta1 0.00 0.00 0.00", "N2 -2.11 0.85 -0.04", "C3 -3.20 0.02 0.56", "N4 -0.57 -1.71 0.88", "N5 0.94 0.78 1.29", "C6 2.06 1.46 1.88", "C7 -4.57 0.66 0.61", "O8 0.18 1.41 -1.52", "Ga9 -2.43 0.98 -1.99", "O10 1.18 -0.95 -1.33", "C 1.56 2.49 2.89", "C 2.84 2.18 0.76", "C 2.96 0.44 2.57", "H 0.92 3.23 2.40", "H 2.40 3.02 3.35", "H 0.98 2.01 3.68", "H 3.70 2.71 1.17", "H 2.19 2.90 0.25", "H 3.19 1.46 0.02", "H 3.27 -0.32 1.86", "H 2.41 -0.06 3.38", "H 3.85 0.92 2.99", "C -2.11 2.22 0.58", "C -2.02 2.21 2.10", "H -4.88 1.03 -0.37", "H -4.62 1.49 1.32", "H -5.30 -0.08 0.94", "H -3.26 -0.89 -0.04", "H -2.89 -0.30 1.56", "H -2.99 2.78 0.25", "H -1.23 2.73 0.18", "H -2.93 1.83 2.56", "H -1.87 3.24 2.45", "H -1.17 1.62 2.43", "C 0.89 -3.33 2.08", "C -0.15 -2.22 2.18", "C -1.24 -2.70 0.04", "C -2.37 -3.48 0.70", "H 1.22 -3.64 3.07", "H 1.76 -2.99 1.51", "H 0.49 -4.22 1.58", "H 0.27 -1.38 2.73", "H -1.02 -2.58 2.75", "H -1.64 -2.18 -0.84", "H -0.51 -3.42 -0.36", "H -2.91 -4.05 -0.06", "H -2.00 -4.18 1.45", "H -3.09 -2.82 1.19", "O -4.12 0.40 -2.39", "O -2.10 2.66 -2.67", "Zn -0.21 3.13 -2.16", "O -1.28 -0.28 -2.83", "Ga 0.66 0.13 -2.88", "In 1.93 -2.60 -2.35", "H -1.43 -5.93 -0.44", "H 1.19 -4.77 -0.86", "H -4.24 0.51 -3.34", "O -0.73 -5.93 -1.10", "O -0.63 -3.13 -3.09", "Ga -1.95 -1.86 -3.49", "O -4.56 4.16 -1.47", "O 1.44 -1.15 -4.05", "O 1.72 1.41 -3.80", "H 3.83 3.52 -1.92", "H 2.23 2.08 -3.29", "O 1.90 -4.52 -1.46", "Zn -1.11 -4.94 -2.75", "H -4.74 5.08 -1.28", "H 4.19 -1.19 -1.66", "O 4.07 -1.98 -2.20", "Ga -3.40 3.97 -2.85", "O 3.35 3.47 -2.75"]}, "run_times": ["the ground state of a slab in VASP, in PBEsol and then r²SCAN and then HSE06, with its answer to a field (149 atoms): 2,144 s on 16 vCPUs (AMD EPYC).", "a core hole of a slab in VASP, in PBEsol and then r²SCAN and then HSE06, 10 runs (149 atoms): 1,169 to 2,197 s each on 16 vCPUs (AMD EPYC, Intel Xeon)."]}